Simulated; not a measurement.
{"subject": "ZnTe with Cl on 1.56% of the Te sites (2.8×10²⁰ cm⁻³)", "series": ["Dopants on 1.56% of the Te sites of ZnTe (2.8×10²⁰ cm⁻³)", "Cl on Te in ZnTe"], "host": {"name": "ZnTe", "space_group": "F-43m", "conventional_vectors_ang": {"a": [6.081, 0.0, 0.0], "b": [0.0, 6.081, 0.0], "c": [0.0, 0.0, 6.081]}, "about": "Its lattice was relaxed beforehand in our DFT code, with r²SCAN+rVV10.", "conduction_edge_at": "Γ", "valence_edge_at": "Γ"}, "cell": {"about": "One neutral dopant in a periodic cell with the undoped lattice, so the dopants form an ordered array, all of them substitutional, with no pairs, clusters or compensating defects. It doesn't show whether so much can be dissolved, or how much of it would be active in a real sample. In particular, one neutral dopant can't form a negative DX centre by taking another's electron.", "formula": "Zn64Te63Cl", "nearest_dopants_apart_ang": 17.2, "vectors_ang": [[0.0, 12.163, 12.163], [12.163, 0.0, 12.163], [12.163, 12.163, 0.0]]}, "structure": {"method": "r²SCAN in VASP 6.6.1 (our patched build), on a k-mesh of 3×3×3, through Γ, with our own optimiser. PBEsol first relaxed 6 starts with no symmetry in a cell of 64 atoms: the dopant on its site, with its neighbours moved out or in, with a bond broken in either of two ways, and shaken. r²SCAN then relaxed the lowest few there, each with the symmetry that it nearly had, and the best once more with no symmetry and a bond stretched. The lowest, and up to three others that might be lower at this concentration, were then relaxed in this cell. A form with less symmetry is taken only if it's lower by about 0.03 eV. In r²SCAN, a dopant whose valence differs from the replaced atom's began with a moment, and unless one is given lost it, or was lower without it. A hybrid's own relaxation, which wasn't run, might trap a carrier that this leaves free.", "site": "Te site, beside 4 Zn", "point_group": "-43m", "keeps_the_site's_symmetry": true, "dopant's_move_ang": 0.0, "bonds_ang": ["Zn 2.630", "Zn 2.630", "Zn 2.630", "Zn 2.630"], "the_replaced_atom's_bonds_ang": ["Zn 2.633", "Zn 2.633", "Zn 2.633", "Zn 2.633"], "atoms_near_the_dopant_ang": ["Cl 0.000 0.000 0.000", "Zn -1.518 1.519 1.519", "Zn 1.519 -1.518 1.519", "Zn -1.518 -1.518 -1.519", "Zn 1.519 1.519 -1.519"]}, "lattice_strain": {"no_result": "It's left out, as this cell's k-mesh is too coarse. "}, "bands": {"method": "Each method is a self-consistent run in VASP 6.6.1 (our patched build) on the structure above, with a Gaussian smearing of 0.08 eV and no spin–orbit coupling. Our own script unfolds its orbitals by projecting them on the host's Bloch states. A doped cell's band edge is where most of the weight of the host's edge state has gone, so the dopant's own states may lie in the gap beyond it. Where the dopant splits degenerate states, an edge or valley is the mean of those that fold onto one k-point of the cell. Changes are from the same cell with no dopant, and an edge's own shift is against the mean potential at the cores of the host's atoms beyond the dopant's neighbours. A share on an atom is that of the weight within all the atoms' spheres. Carriers count as free where over half of their orbital (or 35%, if that gives a whole number of them) lies on the host's few states nearest the edge, or nearly all on its nearest dozen, and the edge itself holds some. Two filled orbitals that share one such state evenly count as one. The plane waves reach 430 eV, with the PAW files Cl_GW, Te_GW and Zn_GW. The undoped host's Fermi surface for that many carriers comes from fine k-meshes of its primitive cell, in the same method, at 0 K, and gives the rigid bands' values. The unfolded band's shift and slope at 4 pairs of k-points then give the values with the dopant, and those with the same carriers in a uniform background in its place. Those points lie away from the array's Bragg planes, on HSE06's surface for the nearest of 0.5, 1, 2 or 3 carriers in the cell. An ordered array also slows an orbital just by mixing in the host's states that it folds nearby, as a random alloy wouldn't. So the slope is divided by that which the same mixture of up to 14 of the nearest would have in the rigid bands. The Fermi level and the edges keep the array's repulsion between those states, except among nearly level ones, whose mean is taken. The optical mass is ne²/ε₀ωp², with ωp unscreened, so a measured plasma edge lies lower by about √ε∞. It has no enhancement by phonons. None of these functionals has the carriers' dynamical screening, which narrows a real doped crystal's gap, and only the hybrid has part of their exchange. The absorption edge is the lowest vertical transition that the carriers don't block, whether or not it's allowed, with no excitons or band tails. The band that holds no carriers is taken to shift as its edge does.", "known_error": "The masses missed our check against measured plasma energies: for 10 pairs of host and dopant, HSE06's median error was 32%, and the meta-GGAs' 19 to 34%. In HSE06, Mo in In₂O₃ got no mass, and counts as a miss. P in Ge was within 1%, Sn in In₂O₃ about 10% too light, C in GaAs 45% too heavy, and Nb in SrTiO₃ 65% too light. Two labs' masses for Al in ZnO themselves differ by a factor of 1.8. The rise of the absorption edge, or of the Fermi level over the valence edge, missed our check: for 10 donors in oxides and GaN, HSE06's was always above the measured one, by a median of 0.24 eV, or 82%, and the meta-GGAs' by 0.23 to 0.29 eV. It had the right order in 39 of the 41 pairs of one lab's samples that differ by over 0.05 eV. The gap's narrowing by carriers missed our check: for Si in β-Ga₂O₃ and Zn in GaAs, HSE06 gave only about 12% of that inferred from measurements, and the meta-GGAs about 5%. In our tests on F in ZnO and Al in Si, a cutoff of 620 eV with finer grids moved the meta-GGAs' change of gap, Fermi level and mass by at most 1%. For Al in 54 atoms of Si, a finer k-mesh moved HSE06's by 3%, 1% and under 1%. The array's shape matters. For 147 dopants in two shapes of cell, scaled to one concentration, r²SCAN's change of gap differed by a median of 0.012 eV (28% of it), and for one in ten by over 0.04 eV, or more than its own size. Between two shapes of cell, for 120 donors and acceptors in r²SCAN, the dopant's effect on the Fermi level differed by a median of 0.006 eV (2% of its depth), and for one in ten by over 0.04 eV (9%). Its effect on the mass differed by under 4% of the mass for nine in ten. ", "r²SCAN, a meta-GGA": {"k_mesh": "3×3×3, through Γ", "spin": "It was run without spin.", "outcome": "Each dopant gives 1 free electron to the host's conduction band, or 2.8×10²⁰ cm⁻³.", "undoped_gap_eV": 1.861, "gap_change_eV": -0.18, "conduction_edge": {"shift_eV": -0.211, "weight_kept_percent": 63, "on_the_dopant_percent": 3.3, "split_between": [{"shift_eV": -0.211, "weight_percent": 63}, {"shift_eV": 0.17, "weight_percent": 33}]}, "valence_edge": {"shift_eV": -0.031, "weight_kept_percent": 97, "on_the_dopant_percent": 0.2}, "next_valleys": [{"band": "conduction", "at": "L", "from_the_edge_when_undoped_eV": 0.355, "change_eV": 0.182}], "free_electrons": {"with_the_dopant": {"fermi_level_above_the_conduction_edge_eV": 0.653, "fermi_level_above_the_valence_edge_eV": 2.335, "absorption_edge's_rise_eV": 0.506, "optical_mass_in_electron_masses": 0.234, "unscreened_plasma_energy_eV": 1.28}, "undoped_in_a_uniform_background": {"gap_change_eV": -0.004, "fermi_level_above_the_conduction_edge_eV": 0.485, "absorption_edge's_rise_eV": 0.513, "optical_mass_in_electron_masses": 0.23, "unscreened_plasma_energy_eV": 1.29}, "undoped_with_rigid_bands": {"fermi_level_above_the_conduction_edge_eV": 0.485, "absorption_edge's_rise_eV": 0.517, "optical_mass_in_electron_masses": 0.23, "unscreened_plasma_energy_eV": 1.29, "states_at_the_fermi_level_per_eV_cm3": 2.6e+21}, "rigid_bands'_change_with_spin_orbit_coupling": {"fermi_level's_depth_eV": -0.003, "optical_mass_percent": 1}}, "band_at_the_fermi_surface": {"slope_over_the_undoped_band's": 0.98, "at_each_pair_of_k_points": [0.98, 0.98, 0.98, 0.99], "with_only_the_seven_nearest_put_down_to_the_array": 0.98, "with_the_array's_own_slowing": 0.98, "weight_kept_percent": 96, "on_the_dopant_percent": 1.1, "mostly_in_its_shell": "s", "on_the_replaced_atom_when_undoped_percent": 0.7}, "notes": ["The dopant's effect on the Fermi level's depth is uncertain. Against the uniform background it's +0.17 eV by the sampled k-points, but +0.03 eV by the two cells' own k-meshes, of a depth of 0.65 eV."]}, "TASK, a meta-GGA made for band gaps": {"k_mesh": "3×3×3, through Γ", "spin": "It was run without spin.", "outcome": "Each dopant gives 1 free electron to the host's conduction band, or 2.8×10²⁰ cm⁻³.", "undoped_gap_eV": 2.624, "gap_change_eV": -0.212, "conduction_edge": {"shift_eV": -0.247, "weight_kept_percent": 54, "on_the_dopant_percent": 3.8, "split_between": [{"shift_eV": -0.247, "weight_percent": 53}, {"shift_eV": 0.114, "weight_percent": 41}]}, "valence_edge": {"shift_eV": -0.035, "weight_kept_percent": 97, "on_the_dopant_percent": 0.2}, "next_valleys": [{"band": "conduction", "at": "L", "from_the_edge_when_undoped_eV": 0.262, "change_eV": 0.218}], "free_electrons": {"with_the_dopant": {"fermi_level_above_the_conduction_edge_eV": 0.587, "fermi_level_above_the_valence_edge_eV": 2.999, "absorption_edge's_rise_eV": 0.407, "optical_mass_in_electron_masses": 0.253, "unscreened_plasma_energy_eV": 1.23}, "undoped_in_a_uniform_background": {"gap_change_eV": -0.006, "fermi_level_above_the_conduction_edge_eV": 0.389, "absorption_edge's_rise_eV": 0.414, "optical_mass_in_electron_masses": 0.249, "unscreened_plasma_energy_eV": 1.24}, "undoped_with_rigid_bands": {"fermi_level_above_the_conduction_edge_eV": 0.389, "absorption_edge's_rise_eV": 0.42, "optical_mass_in_electron_masses": 0.249, "unscreened_plasma_energy_eV": 1.24, "states_at_the_fermi_level_per_eV_cm3": 2.8e+21}}, "band_at_the_fermi_surface": {"slope_over_the_undoped_band's": 0.98, "at_each_pair_of_k_points": [0.98, 0.98, 0.98, 0.99], "with_only_the_seven_nearest_put_down_to_the_array": 0.98, "with_the_array's_own_slowing": 0.98, "weight_kept_percent": 96, "on_the_dopant_percent": 1.1, "mostly_in_its_shell": "s", "on_the_replaced_atom_when_undoped_percent": 0.7}, "notes": ["The dopant's effect on the Fermi level's depth is uncertain. Against the uniform background it's +0.20 eV by the sampled k-points, but +0.06 eV by the two cells' own k-meshes, of a depth of 0.59 eV."]}, "LAK, a meta-GGA made for gaps and bonding": {"k_mesh": "3×3×3, through Γ", "spin": "It was run without spin.", "outcome": "Each dopant gives 1 free electron to the host's conduction band, or 2.8×10²⁰ cm⁻³.", "undoped_gap_eV": 2.135, "conduction_edge": {"note": "It isn't well defined, since the dopant spreads its weight over levels that lie well apart.", "split_between": [{"shift_eV": -0.273, "weight_percent": 48}, {"shift_eV": 0.106, "weight_percent": 46}]}, "valence_edge": {"shift_eV": -0.031, "weight_kept_percent": 97, "on_the_dopant_percent": 0.2}, "next_valleys": [{"band": "conduction", "at": "L", "from_the_edge_when_undoped_eV": 0.255, "change_eV": null}], "free_electrons": {"with_the_dopant": {"fermi_level_above_the_valence_edge_eV": 2.516, "absorption_edge's_rise_eV": 0.408, "optical_mass_in_electron_masses": 0.236, "unscreened_plasma_energy_eV": 1.27}, "undoped_in_a_uniform_background": {"gap_change_eV": -0.003, "fermi_level_above_the_conduction_edge_eV": 0.395, "absorption_edge's_rise_eV": 0.419, "optical_mass_in_electron_masses": 0.232, "unscreened_plasma_energy_eV": 1.28}, "undoped_with_rigid_bands": {"fermi_level_above_the_conduction_edge_eV": 0.395, "absorption_edge's_rise_eV": 0.422, "optical_mass_in_electron_masses": 0.232, "unscreened_plasma_energy_eV": 1.28, "states_at_the_fermi_level_per_eV_cm3": 2.6e+21}}, "band_at_the_fermi_surface": {"slope_over_the_undoped_band's": 0.99, "at_each_pair_of_k_points": [0.99, 0.98, 0.99], "with_only_the_seven_nearest_put_down_to_the_array": 0.99, "with_the_array's_own_slowing": 0.99, "weight_kept_percent": 96, "on_the_dopant_percent": 1.0, "mostly_in_its_shell": "s", "on_the_replaced_atom_when_undoped_percent": 0.7}, "notes": ["At some of the sampled k-points the unfolded band isn't well defined, and the values rest on the others.", "The dopant's effect on the Fermi level's depth is uncertain, as another method's note shows."]}, "no_result": {"HSE06": "It wasn't run in this cell."}, "agreement": "The methods agree on the number of free carriers. At the undoped lattice the gap narrows in r²SCAN and TASK. Against the rigid bands', the optical mass changes by no more than 8% in r²SCAN, TASK and LAK."}, "run_times": ["PBEsol relaxation of a doped cell in VASP, 6 runs (64 atoms): 335 to 800 s each on 16 vCPUs (AMD EPYC, Intel Xeon).", "r²SCAN relaxation of a doped cell in VASP, 4 runs (64 to 128 atoms): 2,228 to 10,374 s each on 32 vCPUs (AMD EPYC, Intel Xeon).", "r²SCAN bands of the doped cell in VASP (128 atoms): 7,089 s on 32 vCPUs (AMD EPYC).", "r²SCAN bands of the undoped cell in VASP (128 atoms): 5,258 s on 32 vCPUs (AMD EPYC).", "r²SCAN bands of the undoped cell with carriers in a uniform background in VASP (128 atoms): 2,907 s on 32 vCPUs (AMD EPYC).", "TASK bands of the doped cell in VASP (128 atoms): 8,279 s on 32 vCPUs (AMD EPYC).", "TASK bands of the undoped cell in VASP (128 atoms): 9,992 s on 32 vCPUs (Intel Xeon).", "TASK bands of the undoped cell with carriers in a uniform background in VASP (128 atoms): 18,402 s on 32 vCPUs (AMD EPYC).", "LAK bands of the doped cell in VASP (128 atoms): 4,237 s on 32 vCPUs (Intel Xeon).", "LAK bands of the undoped cell in VASP (128 atoms): 4,980 s on 32 vCPUs (AMD EPYC).", "LAK bands of the undoped cell with carriers in a uniform background in VASP (128 atoms): 4,039 s on 32 vCPUs (Intel Xeon).", "r²SCAN stress of the doped cell in VASP (128 atoms): 8,064 s on 60 vCPUs (AMD EPYC).", "r²SCAN stress of the undoped cell in VASP (128 atoms): 4,585 s on 60 vCPUs (Intel Xeon)."]}